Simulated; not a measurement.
{"formula": "Ca12Al14O33", "space_group": "I-4", "property": "the optical frequencies, with the atoms that move in each", "method": {"name": "lattice dynamics at Γ, starting from the crystal as relaxed in PBE+D3", "program": "our DFT code", "run_in": "PBE+D3", "as_run": ["Our DFT code calculated the vibrations at Γ by perturbation theory in PBE+D3, for the relaxed crystal."], "in_general": "The harmonic frequencies at the zone centre of the primitive cell are calculated in the ground state's own method and magnetic order, for a metal or an insulator. They leave out the longitudinal shift, anharmonicity and the rest of the zone, so they can't show that a crystal is stable. Against 15 or more crystals' measurements, r²SCAN's and HSE06's highest frequency was typically 2 or 3% off, more if soft. Our DFT code gives the force constants, or VASP the forces on displaced atoms, from which our own scripts take them. The scripts impose the crystal's symmetry and the acoustic sum rule, and find the modes.", "caveats": ["The real crystal has an extra oxide ion in a sixth of its cages, at random. This is an ordered model of it."]}, "notes": ["Our DFT code calculated the vibrations at Γ by perturbation theory in PBE+D3, for the relaxed crystal."], "values": {"lowest_optical_vibration_at_Γ_in_cm⁻¹": 30, "highest_vibration_at_Γ_without_the_longitudinal_shift_in_cm⁻¹": 909}, "structure": {"cell": {"a": 12.027, "c": 11.93}, "sites": [["Ca", "4e", 0, 0, 0.3223], ["Ca", "4f", 0, 0.5, 0.5151], ["Ca", "8g", 0.1106, 0.2471, 0.1226], ["Ca", "8g", 0.1359, 0.754, 0.6234], ["Al", "2a", 0, 0, 0], ["Al", "2c", 0, 0.5, 0.25], ["Al", "8g", 0.0165, 0.7691, 0.8568], ["Al", "8g", 0.0181, 0.7305, 0.3925], ["Al", "8g", 0.1259, 0.2503, 0.6259], ["O", "2b", 0, 0, 0.5], ["O", "8g", 0.0356, 0.1903, 0.7235], ["O", "8g", 0.0372, 0.309, 0.5253], ["O", "8g", 0.0591, 0.597, 0.3411], ["O", "8g", 0.061, 0.8928, 0.9216], ["O", "8g", 0.0677, 0.3185, 0.9366], ["O", "8g", 0.0695, 0.1938, 0.3065], ["O", "8g", 0.1471, 0.7108, 0.8145], ["O", "8g", 0.1539, 0.7793, 0.4284]], "relaxed_in": "PBE+D3", "starting_structure": "a calculated one from the Alexandria database"}, "notes_on_the_results": {"notes": ["Optical vibrations at Γ in cm⁻¹, each with the element that has the largest share of its kinetic energy: 30 (×2, 75% O), 68 (×2, 79% O), 72 (71% Ca), 96 (49% O), 115 (×2, 54% O), 128 (60% O), 130 (×2, 48% Ca), 136 (55% Ca), 139 (68% Ca), 146 (×2, 48% O), 149 (43% Ca), 151 (49% Ca), 151 (×2, 67% Ca), 153 (43% O), 156 (57% Ca), 162 (×2, 74% Ca), 163 (67% Ca), 168 (46% Ca), 171 (×2, 48% Ca), 172 (54% Ca), 175 (58% Ca), 179 (62% Ca), 180 (67% Ca), 180 (×2, 48% Ca), 181 (48% Ca), 186 (×2, 57% Ca), 198 (56% O), 198 (×2, 67% Ca), 199 (52% O), 205 (×2, 46% O), 211 (46% Ca), 214 (×2, 51% O), 224 (50% O), 228 (×2, 49% O), 229 (50% O), 233 (71% O), 240 (68% O), 240 (47% Ca), 244 (×2, 50% Ca), 245 (47% Ca), 254 (×2, 61% O), 255 (68% Ca), 256 (49% O), 258 (×2, 58% Ca), 263 (63% O), 263 (57% O), 265 (65% O), 266 (×2, 57% O), 271 (67% O), 273 (×2, 58% O), 278 (45% O), 286 (58% O), 287 (×2, 58% O), 287 (64% O), 296 (67% O), 299 (×2, 62% O), 300 (76% O), 307 (79% O), 309 (×2, 66% O), 315 (80% O), 324 (87% O), 332 (×2, 54% O), 334 (68% O), 340 (51% O), 341 (×2, 46% O), 343 (47% O), 350 (×2, 51% O), 350 (60% O), 364 (70% O), 369 (×2, 75% O), 375 (77% O), 375 (77% O), 386 (×2, 61% O), 391 (78% O), 397 (64% O), 399 (75% O), 401 (×2, 74% O), 404 (72% O), 407 (×2, 75% O), 412 (75% O), 423 (76% O), 428 (×2, 78% O), 429 (82% O), 429 (75% O), 435 (59% O), 443 (×2, 59% O), 493 (×2, 58% O), 502 (62% O), 505 (70% O), 509 (61% O), 528 (61% O), 550 (69% O), 559 (×2, 62% O), 561 (63% O), 564 (54% Al), 574 (×2, 50% Al), 582 (59% O), 591 (×2, 64% Al), 593 (58% Al), 603 (×2, 67% Al), 606 (53% Al), 616 (58% Al), 616 (70% Al), 627 (56% Al), 636 (×2, 63% Al), 754 (72% O), 764 (×2, 58% O), 765 (59% O), 795 (62% O), 795 (×2, 67% O), 798 (75% O), 804 (74% O), 804 (×2, 71% O), 815 (×2, 74% O), 821 (74% O), 830 (72% O), 832 (71% O), 832 (×2, 72% O), 834 (55% O), 856 (79% O), 861 (84% O), 863 (×2, 77% O), 864 (85% O), 871 (85% O), 876 (×2, 81% O), 892 (81% O), 894 (76% O), 905 (×2, 75% O), 909 (74% O). In a polar crystal these are the transverse frequencies.", "Each element's frequency in cm⁻¹, if one of its atoms moved in every primitive cell, all in step, with the other atoms held, as a root mean square over sites and directions: Ca 229, Al 533 and O 510. The root mean square of all the frequencies at Γ, with the three acoustic ones as zero, is 473 cm⁻¹."]}, "run_times": {"this_calculation": ["Our DFT code, PBE+D3 DFPT Γ-point phonons with their ground state (59 atoms, 3×3×3 k-mesh): 61 min on 16 vCPUs (AMD EPYC)."]}}